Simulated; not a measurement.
{"formula": "MgZn2Se3", "space_group": "Cc", "property": "point defect", "of": {"defect": "interstitial Zn"}, "method": {"name": "r²SCAN supercell at one k-point, searched from several starting structures in PBEsol, corrected for its size, and set against HSE06's band edges", "program": "VASP 6.6.1, with our DFT code for the band edges and the permittivity, and pydefect 0.10.1 for the correction"}, "notes": ["Charges from +2 to 0 were calculated, in a supercell of 48 atoms whose images lie 10.8 Å apart. There, at one mean-value k-point, away from Γ, VASP relaxed seven defect structures with PBEsol, and then, with r²SCAN, the best at each charge that the defect held. A relaxation stops, often at its first step in the second functional, once it is predicted to gain under 4 meV more in the first or 8 meV in the second, and that gain is counted. One that runs out of steps may have up to 50 meV left. The size correction (after Kumagai and Oba) uses a static permittivity of 8.4 to 8.5 by axis.", "The remaining notes are on the crystal's structure and ground state.", "The gap in r²SCAN is typically 20 to 30% too narrow, by our tests."], "caution": "Some of these results are doubtful; see the notes after them.", "structure": {"cell": {"a": 7.051, "b": 12.238, "c": 7.042, "beta": 109.34}, "sites": [["Mg", "4a", 0, 0.0856, 0], ["Zn", "4a", 0.0007, 0.2527, 0.5005], ["Zn", "4a", 0.0019, 0.4172, 0.0005], ["Se", "4a", 0.37, 0.411, 0.1162], ["Se", "4a", 0.3714, 0.2432, 0.629], ["Se", "4a", 0.3861, 0.0824, 0.1296]], "relaxed_in": "r²SCAN", "starting_structure": "a calculated one from the Alexandria database"}, "values": {"host_band_gap_eV": 2.78, "stable_charges": [2, 0], "further_charges_may_be_stable": true, "transition_levels": [{"charges": "+2/0", "above_valence_band_eV": 2.07, "below_conduction_band_eV": 0.72}], "formation_energy_with_fermi_level_at_valence_band_top_eV": {"+2": -1.35, "+1": 0.89, "0": 2.79}, "formation_energy_with_fermi_level_in_mid_gap_eV": 1.44, "growth_for_these_energies": {"favours_the_defect": "most", "chemical_potentials_from_elements_at_0_K_eV": {"Zn": 0.0}, "in_equilibrium_with": ["the phases into which the crystal would decompose, in its place", "elemental Zn"]}, "opposite_growth": {"chemical_potentials_from_elements_at_0_K_eV": {"Zn": -1.67}, "in_equilibrium_with": ["the phases into which the crystal would decompose, in its place", "solid MgSe from the Materials Project", "solid ZnSe from the Materials Project", "solid MgSe₂ from the Materials Project"], "adds_to_formation_energy_eV": 1.67}, "capture_of_a_carrier": {"charge_before": 0, "captures": "hole", "zero_phonon_line_eV": 1.9, "relaxation_energy_eV": 0.4, "mean_phonon_energy_meV": 25, "huang_rhys_factor": 16.1, "classical_barrier_to_nonradiative_capture_eV": 1.4, "emission_peak_if_radiative_eV": 1.5, "emission_width_at_300_K_eV": 0.35}}, "ground_state": {"method": "r²SCAN", "program": "our DFT code", "energy_above_hull_meV_per_atom": 13, "magnetic_order": "none"}, "notes_on_the_results": {"notes": ["Aligned by the mean electrostatic potential, HSE06's valence-band top lies 0.34 eV below r²SCAN's, and its conduction-band bottom 0.14 eV above r²SCAN's, whose gap is 2.31 eV with the supercell's settings. Unless it is said below, a deep level stays put while those edges move, so its depth changes by that edge's shift.", "The level (+2/0) takes more than one electron at once (negative U), and there the charge +1 lies 0.17 eV higher.", "At a charge of +2, it has 4 Se at 2.47 Å, 1 Zn at 2.97 Å and 1 Mg at 3.01 Å. At a charge of 0, it has 2 Zn at 2.55 Å, 2 Mg at 2.62 Å and 5 Se at 2.80 to 3.06 Å.", "These energies put the crystal 13 meV per atom above its competing phases of other formulas, which is within the functional's error, so it is taken as level with them, which narrows the chemical potentials' range or fixes them.", "At a charge of 0 the defect can capture a hole from the valence-band top, which frees 1.90 eV. The atoms then move, by 3.4 amu^½ Å in mass-weighted distance, and give 0.40 eV to phonons, so the emission peaks at 1.50 eV. Of that relaxation, 0.10 eV is the correction for the cell's size, mostly for the ions' polarisation beyond it. The motion and its forces are only those within the cell. By the forces that set off that motion, the phonons' mean energy is 25 meV, and so the Huang–Rhys factor is 16. That makes the band 0.24 eV wide at half its height in the cold, and 0.35 eV at 300 K. The two states' parabolas cross 1.4 eV up, which is the classical barrier to capture without light. Any error in HSE06's gap passes into these energies. This capture is at the level (+1/0), 1.90 eV above the valence-band top and 0.88 eV below the conduction-band bottom. That isn't among the levels above, since the state at a charge of +1 misses being stable by 0.17 eV where it comes nearest. In that state, with one unpaired electron and 46% of the atoms' spin on one Zn, it has 2 Zn at 2.61 Å, 6 Se at 2.71 to 3.14 Å and 2 Mg at 2.76 Å. Stiff modes rule the phonons' mean energy, so the Huang–Rhys factor is a lower bound. In our tests in GaN, this method's emission peaks were 0.15 to 0.9 eV too low.", "No run was made at a negative charge, since the search stops where PBEsol shows no level of the defect's own for more electrons, so such a state isn't ruled out.", "With the Fermi level less than 0.67 eV above the valence-band top its energy is below zero, so it would form until it had pushed the Fermi level back.", "Each charge's spin was chosen at a k-point that splits degenerate levels, and in PBEsol unless another came close there, so a higher one may be the true one. Only its likeliest places were calculated, so a lower one may have been missed. Only the nearest neighbours are listed, so longer bonds may be left out. HSE06 often makes so wide a gap too narrow, by a few tenths of an eV or, in the widest, by over 2 eV, so levels may lie further from one edge or both than is given, and one just inside the true gap may be missed. The edges' error also passes into the formation energies of charged states, and of those with a shallow or localised carrier."], "on_the_method": {"known_error": "This sort of defect wasn't checked systematically, but donors' levels deeper than 0.1 eV were 0.4 eV from measured ones on average, and anion vacancies' 0.6 eV; formation energies were 0.5 eV off for Schottky and Frenkel pairs, nearly all in halides, and a like calculation of neutral oxygen vacancies was 0.8 eV off."}}, "run_times": {"this_property": ["Our DFT code, r²SCAN single point (12 atoms, 36 k-points): 13 s on 4 vCPUs (AMD EPYC).", "Our DFT code, HSE06 single point (12 atoms, 36 k-points): 69 s on 16 vCPUs (AMD EPYC).", "Our DFT code, r²SCAN single point with band energies (12 atoms, 4×4×4 k-mesh, bands at 4 k-points): 18 s on 4 vCPUs (AMD EPYC).", "Our DFT code, r²SCAN DFPT Γ-point phonons, permittivity and Born charges with their ground state (12 atoms, 60 k-points, 5×5×5 k-mesh for the density and further k-points of its own for the field's response): 1.8 min on 16 vCPUs (AMD EPYC).", "pydefect, finite-size charge corrections, 9 runs: 2 to 4 s each on 4 vCPUs (AMD EPYC), summing to 28 s.", "Its runs, timed or not, include those on the perfect crystal, and any on an element, but not those behind its hull of competing phases."]}}